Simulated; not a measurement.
{"formula": "AgCo2Se4", "space_group": "Fd-3m", "property": "electric field gradients and quadrupole couplings", "method": {"name": "r²SCAN", "program": "dft", "known_error": "In our tests on 74 crystals, 83 quadrupole couplings of various elements lay typically 10% from the measured ones, and within 25% four times in five, though small ones can be far off."}, "notes": ["The gradients are for atoms at rest. Vzz is the tensor's principal value of largest size. A coupling is the size of eQVzz/h, for the isotope's tabulated quadrupole moment Q (Stone, IAEA, INDC(NDS)-0833, 2021)."], "caution": "Some of these results are doubtful; see the notes after them.", "structure": {"origin_choice": 2, "cell": {"a": 10.229}, "sites": [["Ag", "8a", 0.125, 0.125, 0.125], ["Co", "16d", 0.5, 0.5, 0.5], ["Se", "32e", 0.2678, 0.2678, 0.2678]], "relaxed_in": "r²SCAN", "starting_structure": "a calculated one, made by putting other elements into a structure from the Materials Project or the Crystallography Open Database and relaxing it with the learned potential PET-OMat"}, "values": {"sites": {"Ag": {"Vzz_1e21_V_per_m2": 0.0}, "Co": {"Vzz_1e21_V_per_m2": -0.52, "asymmetry": 0.0, "Vzz_axis": "along ⟨111⟩", "isotope": "59Co", "quadrupole_coupling_size_MHz": 5.27, "highest_NQR_line_MHz": 1.13}, "Se": {"Vzz_1e21_V_per_m2": 3.69, "asymmetry": 0.0}}}, "ground_state": {"method": "r²SCAN", "program": "dft", "energy_above_hull_meV_per_atom": 5, "magnetic_order": "none"}, "notes_on_the_results": {"notes": ["Among the atoms of Co, Vzz lies along 4 different directions.", "By Löwdin's projections, Co's d orbitals hold 7.83 electrons, and dxy + dx²−y² − (dxz + dyz)/2 − dz² is +0.04, with z along the axis of Vzz. These counts move charge from anions to cations, so they compare only between sites with like neighbours, and to about 0.03 electron. A positive imbalance makes Vzz more positive, but uneven p orbitals, which aren't counted, often outweigh it.", "At Se, a coarser mesh of k-points may change the gradient by up to a quarter, or by 0.04 × 10²¹ V/m² where it is small."]}, "run_times": {"this_property": ["r²SCAN single point with electric field gradients, 2 runs (14 atoms): 17 s (7×7×7 k-mesh) and 25 s (9×9×9 k-mesh) on 4 vCPUs (AMD EPYC).", "r²SCAN single point (14 atoms, 7×7×7 k-mesh): 25 s on 4 vCPUs (AMD EPYC).", "Together these used 4.5 vCPU-minutes."]}}